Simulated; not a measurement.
{"formula": "BaCa3Si10O6N12", "space_group": "P1", "property": "Seebeck coefficient against doping and temperature", "of": {"carriers": "holes"}, "method": {"name": "Boltzmann equation at a constant relaxation time, on r²SCAN's bands with spin–orbit coupling", "program": "The DFT code and BoltzTraP2 26.3.1", "known_error": "In our only tests with gaps over 1 eV in r²SCAN, on three oxides and TiCoSb, whose gaps reach 2.2 eV, it fell short of all 14 measured coefficients, typically by a third. Our checks add no k-points between the lines that a note describes, so a value can occasionally be off by several times what they show, above all where many bands cross near an edge, as in a supercell."}, "notes": ["Each mass is that of one parabolic band with as many holes and the same conductivity or Seebeck coefficient.", "While one sign of carrier conducts, the coefficient depends on how the relaxation time changes with energy, and not on its length. The second set of values has scattering in proportion to the density of states, which in doped crystals missed measurements by more, nearly always falling short, and sometimes had the wrong sign.", "The highest power factor is sought among the dopings of 10¹⁷ to 10²¹ per cm³ that give the coefficient the carriers' own sign, and leave the Fermi level within 0.5 eV of the gap.", "Doping only moves the Fermi level in the static crystal's bands, which is crude at 10²¹ per cm³. Phonon drag and polarons are left out, and whether the crystal can be so doped or so heated isn't calculated.", "The remaining notes are on the crystal's structure and ground state.", "The gap in r²SCAN is typically 20 to 30% too narrow, by our tests."], "caution": "Some of these results are doubtful; see the notes after them.", "values": {"net_doping_per_cm3": [1e+18, 1e+19, 1e+20, 1e+21], "seebeck_coefficient_microvolt_per_K": {"300 K": [607, 408, 212, 57], "600 K": [680, 482, 285, 104], "900 K": [722, 524, 326, 136]}, "seebeck_coefficient_with_scattering_by_density_of_states_microvolt_per_K": {"300 K": [586, 388, 188, 1], "600 K": [644, 445, 247, 65], "900 K": [687, 489, 291, 104]}, "seebeck_coefficient_by_axis_microvolt_per_K": {"best conducting": {"300 K": [610, 411, 215, 57], "600 K": [680, 482, 284, 99], "900 K": [716, 518, 320, 124]}, "second": {"300 K": [592, 394, 195, 46], "600 K": [677, 479, 284, 133], "900 K": [752, 554, 358, 189]}, "third": {"300 K": [642, 446, 272, 142], "600 K": [750, 552, 354, 139], "900 K": [760, 562, 362, 150]}}, "conductivity_over_relaxation_time_1e18_per_ohm_m_s": {"300 K": [0.013, 0.13, 1.3, 8.5], "600 K": [0.0096, 0.096, 0.93, 6.9], "900 K": [0.0073, 0.073, 0.71, 5.7]}, "conductivity_over_relaxation_time_by_axis_1e18_per_ohm_m_s": {"best conducting": {"300 K": [0.032, 0.32, 3.2, 22], "600 K": [0.025, 0.24, 2.4, 18], "900 K": [0.018, 0.18, 1.8, 14]}, "second": {"300 K": [0.0064, 0.064, 0.61, 2.9], "600 K": [0.0043, 0.042, 0.41, 2.9], "900 K": [0.0034, 0.034, 0.33, 2.9]}, "third": {"300 K": [0.00012, 0.0012, 0.011, 0.22], "600 K": [0.00015, 0.0015, 0.016, 0.18], "900 K": [0.00015, 0.0015, 0.015, 0.15]}}, "fermi_level_below_the_valence_band_top_eV": {"300 K": [-0.13, -0.07, 0.0, 0.11], "600 K": [-0.31, -0.19, -0.07, 0.09], "900 K": [-0.51, -0.33, -0.15, 0.06]}, "conductivity_mass_in_electron_masses": {"300 K": [2.2, 2.2, 2.2, 3.3], "600 K": [2.9, 2.9, 3.0, 4.1], "900 K": [3.9, 3.9, 4.0, 4.9]}, "seebeck_mass_in_electron_masses": {"300 K": [2.4, 2.4, 2.3, 1.9], "600 K": [2.1, 2.1, 2.1, 1.9], "900 K": [2.0, 2.0, 1.9, 1.8]}, "highest_power_factor_over_relaxation_time_1e10_W_per_m_K2_s": {"300 K": 5.9, "600 K": 9.9, "900 K": 12}, "doping_at_that_power_factor_per_cm3": {"300 K": 2e+20, "600 K": 4e+20, "900 K": 5e+20}, "seebeck_coefficient_at_that_power_factor_microvolt_per_K": {"300 K": 174, "600 K": 181, "900 K": 188}, "gap_of_these_bands_eV": 3.63}, "structure": {"cell": {"a": 4.841, "b": 7.093, "c": 12.474, "alpha": 73.11, "beta": 84.8, "gamma": 70.55}, "sites": [["Ba", "1a", 0.0068, 0.0006, 0.0006], ["Ca", "1a", 0.242, 0.5839, 0.5282], ["Ca", "1a", 0.5961, 0.9045, 0.5269], ["Ca", "1a", 0.9112, 0.2688, 0.4844], ["Si", "1a", 0.092, 0.6381, 0.2512], ["Si", "1a", 0.0998, 0.9005, 0.7291], ["Si", "1a", 0.2813, 0.316, 0.1203], ["Si", "1a", 0.2917, 0.4474, 0.8629], ["Si", "1a", 0.4733, 0.8647, 0.2696], ["Si", "1a", 0.4804, 0.151, 0.7097], ["Si", "1a", 0.6568, 0.5675, 0.1193], ["Si", "1a", 0.6676, 0.6975, 0.8622], ["Si", "1a", 0.8533, 0.1107, 0.2515], ["Si", "1a", 0.8602, 0.3809, 0.7306], ["O", "1a", 0.091, 0.8928, 0.5996], ["O", "1a", 0.0913, 0.5083, 0.3804], ["O", "1a", 0.4345, 0.7938, 0.4035], ["O", "1a", 0.4343, 0.2217, 0.5737], ["O", "1a", 0.775, 0.1112, 0.3797], ["O", "1a", 0.7777, 0.5247, 0.6017], ["N", "1a", 0.0171, 0.532, 0.1528], ["N", "1a", 0.0267, 0.6979, 0.8271], ["N", "1a", 0.2104, 0.1022, 0.2149], ["N", "1a", 0.2241, 0.3403, 0.7592], ["N", "1a", 0.2614, 0.2997, 0.9897], ["N", "1a", 0.419, 0.6869, 0.2119], ["N", "1a", 0.4397, 0.9093, 0.7579], ["N", "1a", 0.5575, 0.7187, 0.9885], ["N", "1a", 0.6349, 0.481, 0.8286], ["N", "1a", 0.6251, 0.3173, 0.1519], ["N", "1a", 0.8176, 0.8844, 0.2308], ["N", "1a", 0.8315, 0.1348, 0.7405]], "relaxed_in": "r²SCAN", "starting_structure": "a calculated one from the Materials Project"}, "ground_state": {"method": "r²SCAN", "program": "dft", "energy_above_hull_meV_per_atom": 4, "magnetic_order": "none"}, "notes_on_the_results": {"notes": ["The bands have a gap of 3.63 eV, against a gap of 3.63 eV without spin–orbit coupling.", "Within 0.3 eV of their top, the valence bands have maxima at the zone-boundary point k = (0, 0.5, 0) (one valley), at the zone-boundary point k = (0.5, 0, 0) (one valley, 0.28 eV lower) and at the zone-boundary point k = (0.5, 0.5, 0) (one valley, 0.29 eV lower). Here k is in the reciprocal axes of the conventional cell. Valleys with a barrier of under 15 meV between them count as one. Where two bands cross, the interpolation can make the crossing look like a valley.", "The sums count the calculated bands' states within 1.2 eV of the band edges, with BoltzTraP2's limit on the Fermi function's argument (fd._FD_XMAX) set to 60. For the second set, our script finds the mean squared velocity at each energy in bins of 0.005 meV, on up to eight randomly shifted k-meshes.", "BoltzTraP2 interpolated the bands from 1,003 k-points that symmetry leaves distinct, and misses further points near the edges by about 1 meV. The crystal's lattice planes lie up to 11.9 Å apart, so each k-point near a band edge was put on a line of 16 across the zone, at right angles to those planes. As a check, the sums were repeated with lines of half as many, and with a Fourier series that is smoother from one line to the next, each time with other random shifts. That changes the given tables of Seebeck coefficients and conductivities by 2% or less, with a coefficient's size taken as at least 86 μV/K and at most 500.", "The values without an axis are for grains of all orientations side by side. In so low a symmetry the axes are the conductivity's principal ones, which are found anew at each doping and temperature. It can conduct under 5% as well along the third as it does at best, so the coefficient there is of little use."]}, "run_times": {"this_property": ["r²SCAN+SOC single point with band energies, 2 runs (32 atoms, 24 k-points): 54 s (bands at 62 k-points) and 4.0 min (bands at 190 k-points) on 16 vCPUs.", "r²SCAN+SOC single point with band energies, 4 runs (32 atoms, 24 k-points): from 9.0 min to 11 min (both of those: bands at 199 k-points) on 16 vCPUs (Intel Xeon), summing to 39 min.", "BoltzTraP2, band interpolation and Boltzmann transport, 3 runs (32 atoms, 16 bands): from 17 s (503 irreducible k-points) to 33 s (1,003 irreducible k-points) on 4 vCPUs (AMD EPYC), summing to 76 s.", "BoltzTraP2, band interpolation and search for valleys (32 atoms, 16 bands, 212 irreducible k-points): 2 s on 4 vCPUs (Intel Xeon).", "Together these used 12 vCPU-hours."]}}